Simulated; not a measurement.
{"formula": "SrGd2Al2O7", "space_group": "I4/mmm", "property": "altermagnetism and spin splitting", "method": {"name": "r²SCAN", "program": "dft", "known_error": "Its classing of a given order agreed with a second analysis for all 137 antiferromagnets in our tests, so it is as sure as the calculated order and structure."}, "notes": ["These values belong to the calculated collinear order, which may well not be the real one, and another order would have others.", "The remaining notes are on the crystal's structure and ground state.", "The gap in r²SCAN is typically 20 to 30% too narrow, by our tests.", "r²SCAN can choose the wrong magnetic order, or give one to a crystal that really has none."], "values": {"is_altermagnet": false, "largest_spin_moment_within_a_sphere_μB": 6.85}, "structure": {"cell": {"a": 3.707, "c": 19.732}, "sites": [["Sr", "2a", 0, 0, 0], ["Gd", "4e", 0, 0, 0.1815], ["Al", "4e", 0, 0, 0.4053], ["O", "2b", 0, 0, 0.5], ["O", "4e", 0, 0, 0.2964], ["O", "8g", 0, 0.5, 0.104]], "relaxed_in": "r²SCAN", "starting_structure": "a calculated one from the Materials Project"}, "ground_state": {"method": "r²SCAN", "program": "dft", "energy_above_hull_meV_per_atom": 0, "magnetic_order": "antiferromagnetic"}, "notes_on_the_results": {"notes": ["In the calculated order, spins are opposed in all of the Gd–Gd pairs at 3.71 Å and in half at 3.77 Å. The real crystal's pattern can be another.", "It isn't an altermagnet, since a translation takes one spin's atoms to the other's, which makes the two spins' bands the same at every k-point. None of the orders that were searched is one."]}}